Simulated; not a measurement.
{"formula": "La6Rh3Pt", "space_group": "P2_1/m", "property": "plasma frequency and Fermi velocity", "method": {"name": "r²SCAN", "program": "The DFT code and BoltzTraP2 26.3.1", "known_error": "In our tests on 28 metals, its plasma frequencies missed the measured ones by 13% in the median and were mostly too high, most of all in the magnets Fe and FeSn, at 1.7 and 2.6 times the measured."}, "notes": ["BoltzTraP2 interpolated the bands from 5392 irreducible k-points. The sums over the Fermi surface are at 300 K, without spin–orbit coupling. The plasma frequency is Drude's, unscreened. All electrons are taken to have one mean free path λ, which isn't calculated. Correlations that make electrons heavier are left out."], "structure": {"cell": {"a": 12.04, "b": 4.171, "c": 12.327, "beta": 110.71}, "sites": [["La", "2e", 0.0529, 0.25, 0.3939], ["La", "2e", 0.2336, 0.25, 0.7656], ["La", "2e", 0.3995, 0.25, 0.5669], ["La", "2e", 0.4427, 0.25, 0.1038], ["La", "2e", 0.7421, 0.25, 0.7317], ["La", "2e", 0.9022, 0.25, 0.0545], ["Rh", "2e", 0.419, 0.25, 0.3394], ["Rh", "2e", 0.6683, 0.25, 0.0573], ["Rh", "2e", 0.9963, 0.25, 0.793], ["Pt", "2e", 0.8108, 0.25, 0.4351]], "relaxed_in": "r²SCAN", "starting_structure": "a calculated one from the Alexandria database"}, "values": {"plasma_frequency_eV": 1.97, "rms_fermi_velocity_1e5_m_per_s": 2.4, "resistivity_times_mean_free_path_1e-16_ohm_m2": 33.0, "lowest_plasma_frequency_eV": 1.85, "highest_plasma_frequency_eV": 2.19, "resistivity_times_mean_free_path_along_best_axis_1e-16_ohm_m2": 28.1, "resistivity_times_mean_free_path_along_worst_axis_1e-16_ohm_m2": 37.7}, "ground_state": {"method": "r²SCAN", "program": "dft", "energy_above_hull_meV_per_atom": 17, "magnetic_order": "none"}, "notes_on_the_results": {"notes": ["The plasma frequency is 2.19 eV at 9° from [101], 1.86 along b and 1.85 at 11° from [10−1], with a root mean square of 1.97. On their own k-mesh, these sums have 0.75 states per eV and atom at the Fermi level.", "The resistivity times λ is 28.1 × 10⁻¹⁶ Ω m² at 4° from [101], 34.6 along b and 37.7 at 5° from [10−1], with a harmonic mean of 33.0."]}, "run_times": {"this_property": ["r²SCAN single point with band energies, 21 runs (20 atoms, 84 k-points): from 31 s (bands at 44 k-points) to 4.1 min (bands at 674 k-points) on 16 vCPUs, summing to 40 min.", "BoltzTraP2, band interpolation and Boltzmann transport, 5 runs (20 atoms): from 3 s (11 bands, 112 irreducible k-points) to 17 s (12 bands, 1,955 irreducible k-points) on 4 vCPUs, summing to 32 s.", "BoltzTraP2, band interpolation and Boltzmann transport (20 atoms, 12 bands, 5,392 irreducible k-points): 74 s on 32 vCPUs (Intel Xeon).", "Together these used 11 vCPU-hours."]}}